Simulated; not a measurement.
{"title": "β-hydride elimination, on hydroxylated α-Al₂O₃(0001), with 15.3 bridging OH per nm²: first AlMe₂(OiPr) monomer binds at O–H and loses Me as CH₄; and in this step the grafted group's OiPr gives a hydrogen to the central atom and leaves", "sort": "β-hydride elimination", "process": "Steps of this sort occur in a precursor's thermal decomposition, as in chemical vapour deposition. These molecules and this surface are one of many combinations that were calculated for comparison, and need not be a working process.", "equation": "O–AlMe(OiPr)* → O–AlHMe* + Me₂C=O", "notation": "A star marks what is bound to the surface. The atoms before a grafted atom count the surface's hydrogens that its ligands have taken, and it may be bonded to more. Me is methyl and OiPr is isopropoxo.", "surface": "hydroxylated α-Al₂O₃(0001), with 15.3 bridging OH per nm², carrying the product of O–H* + AlMe₂(OiPr) → O–AlMe(OiPr)* + CH₄. Its Al atom is bonded to one O and one OH of the face's own", "molecules": ["AlMe₂(OiPr), isopropoxodimethylaluminium (DMAI)"], "series": [{"series": "on several surfaces: first AlMe₂(OiPr) monomer binds at X–H and loses Me as CH₄; and in this step the grafted group's OiPr gives a hydrogen to the central atom and leaves", "what_changes": "the surface", "here": "hydroxylated α-Al₂O₃(0001), with 15.3 bridging OH per nm²"}], "method": {"slab": "The slab was cut from the bulk crystal, with 4 Al–O₃–Al layers, of which the lowest is held. Each outer Al was replaced by three H. Its back is bare and relaxed. The cell has r²SCAN+rVV10's own lattice constants. For this record DFT relaxed all but the 35 held atoms of the slab's 169 (Al₅₀C₄H₃₀O₈₅), in a periodic cell of 12.58 by 12.58 Å at 120° (1.37 nm²) that is 25 Å high.", "dft": "Plane-wave PAW DFT in our DFT code, with a cutoff of 540 eV (around which the plane waves fade out), the Γ point alone, Gaussian smearing of 0.01 eV and a dipole correction. Each gas is one molecule in a box, at the same cutoff. Structures were converged on r²SCAN+rVV10's own forces, to 0.03 eV/Å unless a doubt says otherwise, by our optimiser, in which a learned potential only chooses the next point. Each energy is then a single point with a search for lower electronic states, magnetic ones included. The values in HSE06-D3(BJ), rev-vdW-DF2, RPBE and ωB97M-V are such single points on r²SCAN+rVV10's structures, and not those methods' own minima or saddles. RPBE has no dispersion term, so can put a state that dispersion binds, as it does a large adsorbed molecule, far too high.", "search": "Paths were searched with the potential PET-MAD (PET-MAD-S 1.6, learned from r²SCAN without spin), with D3(BJ) added. From 1 choice of reacting atoms it relaxed 198 poses with the bonds half made, tried to climb from 14 of them to saddles, and drove the bonds from 20 other starts, and found 4 paths, repeats included. A second learned potential made 123 further searches for saddles. 4 of the lowest paths were then tried in DFT. The record gives one that runs downhill from the gas if there is one, and otherwise the lowest, preferring those without side reactions. Each saddle has a negative curvature in DFT, and was followed down on both sides. A lower path, or another reaction altogether, may exist.", "zero_point_terms": "They are harmonic, from the vibrations of 10 atoms at and around the reacting bonds, with all the others held. Each is for r²SCAN+rVV10's own states, and needn't suit a method whose value is between others. None is given for a value whose free molecule isn't wholly among those atoms.", "warnings": "The optimiser's points go through the program's interface for dynamics, which can warn of a trajectory's energy whenever the search jumps to an unrelated structure. A real change of electronic state at a given structure shows against its single point, and is then listed as a doubt."}, "known_errors": ["This sort of step hasn't been checked against measurements. Where 17 of our saddles' energies from the gas were set against experiments, mostly for small molecules on silicon and metals, r²SCAN+rVV10 was off by 0.38 eV on average (70% of their mean size), and too low in 16. On the same structures the error was 0.30 eV (55%) in rev-vdW-DF2, 0.28 eV (51%) in RPBE.", "In 97 random steps of this kind, searched with one potential, a second search with twice the tries found a path more than 0.1 eV lower, or one with no barrier, in 16, where barriers averaged 0.9 eV. Three slower ones hadn't ended, and neither search can find a mechanism that wasn't among its routes.", "On our structures, mostly of non-metals, VASP's single points repeated 133 of r²SCAN+rVV10's barriers to 0.008 eV on average (1% of their mean size), and 159 reaction energies to 0.012 eV (1%). A finer k-mesh moved such values by under 0.01 eV on average (under 1%), and by 0.17 eV at most.", "Energies are electronic ones, extrapolated to no smearing, with no zero-point, thermal or entropy terms and no spin–orbit coupling. They hold for this slab and coverage, and the slab's size wasn't varied for this case."], "reacting_bonds": {"site_and_mechanism": "from a CH bonded to two C and one O", "bonds_to_form": ["Al154–H166"], "bonds_to_break": ["C160–H166"], "bonds_free_to_break_or_stay": ["Al154–O162"]}, "outcome": "One saddle was found on the path. The path's largest rise is from the surface before the step to the products apart.", "values": [{"quantity": "barrier"}, {"quantity": "reverse barrier"}, {"quantity": "largest rise", "definition": "Each method's own largest rise from one state to a later one, between the reactants and the products, among the states that it calculated. In r²SCAN+rVV10 it's from the surface before the step to the products apart.", "eV": {"r²SCAN+rVV10": 2.55, "HSE06-D3(BJ)": 2.54, "rev-vdW-DF2": 2.35, "RPBE": 2.32, "ωB97M-V": 2.53}, "agreement": "The slab's 4 methods with dispersion span 0.20 eV, or 8% of r²SCAN+rVV10's value."}, {"quantity": "reaction energy", "definition": "The energy of the products apart less that of the surface before the step. It's negative where the step releases energy. The surface after was relaxed from this path's end, and may not be in its lowest form.", "eV": {"r²SCAN+rVV10": 2.55, "HSE06-D3(BJ)": 2.54, "rev-vdW-DF2": 2.35, "RPBE": 1.62, "ωB97M-V": 2.53}, "agreement": "The slab's 4 methods with dispersion agree on the sign, and span 0.20 eV, or 8% of r²SCAN+rVV10's value. RPBE, without dispersion, has the same sign as r²SCAN+rVV10."}, {"quantity": "reaction energy before anything leaves", "definition": "The energy of the path's end less that of the surface before the step.", "eV": {"r²SCAN+rVV10": 1.88, "HSE06-D3(BJ)": 1.88, "rev-vdW-DF2": 1.75, "RPBE": 1.6, "ωB97M-V": 1.85}, "agreement": "The slab's 4 methods with dispersion agree on the sign, and span 0.13 eV, or 7% of r²SCAN+rVV10's value. RPBE, without dispersion, has the same sign as r²SCAN+rVV10.", "zero_point_term_to_add_eV": {"r²SCAN+rVV10": -0.14}}, {"quantity": "desorption energy of what leaves", "definition": "The energy of the products apart less that of the path's end. It includes the surface's relaxation afterwards, and no barrier to it was searched for.", "eV": {"r²SCAN+rVV10": 0.66, "HSE06-D3(BJ)": 0.66, "rev-vdW-DF2": 0.6, "RPBE": 0.02, "ωB97M-V": 0.68}, "agreement": "The slab's 4 methods with dispersion agree on the sign, and span 0.08 eV, or 12% of r²SCAN+rVV10's value."}], "notes": ["A separate search over sites and conformers found no product of this equation alone that lies more than 0.05 eV below this path's."], "states": {"about": "All of these are r²SCAN+rVV10's, unless a key names another method. An atom's number is its place in the cell, and a bonded neighbour is any atom within about 1.3 times the sum of the covalent radii, which at a saddle can be a mere contact. Energies count from the surface before the step, with any arriving gas far away. An imaginary wavenumber is from DFT's curvature along a direction that the optimiser's model gave, so its size is a lower limit. Stiff vibrations are the harmonic ones above 1300 cm⁻¹, of the atoms around the reacting bonds alone. A slab's gap and edges are those of the whole thin slab at its k-points, surface states and underside included, so they aren't the material's own. Where a molecule has no bound empty level, its LUMO is a state of its box. The dipole is the whole cell's, and is positive where its positive end is on top.", "in_order": [{"state": "the surface before the step", "is": "a minimum", "energy_eV": 0.0, "lengths_Å": {"Al154–H166": 2.99, "C160–H166": 1.1, "Al154–O162": 1.8}, "stiff_vibrations_per_cm": [1354, 1368, 2925], "bonded_neighbours_Å": {"Al154": "O121 1.77, O162 1.80, O114 1.90, O128 2.31, C155 1.97", "C160": "H166 1.10, O162 1.41, C161 1.52, C159 1.53", "O162": "C160 1.41, Al154 1.80", "H166": "C160 1.10"}, "bader_charges_e": {"Al154": 2.53, "C160": 0.64, "O162": -1.39, "H166": -0.03}, "gap_eV": {"r²SCAN+rVV10": 4.88, "HSE06-D3(BJ)": 5.53}, "band_edges_from_the_vacuum_eV": {"r²SCAN+rVV10": {"highest_filled": -5.76, "lowest_empty": -0.88}, "HSE06-D3(BJ)": {"highest_filled": -6.45, "lowest_empty": -0.92}}, "dipole_e_Å": 0.45}, {"state": "the path's start", "is": "a minimum", "energy_eV": 0.0, "lengths_Å": {"Al154–H166": 3.09, "C160–H166": 1.1, "Al154–O162": 1.8}}, {"state": "the saddle", "is": "a saddle", "energy_eV": 2.33, "lengths_Å": {"Al154–H166": 1.71, "C160–H166": 2.05, "Al154–O162": 2.3}, "angles_deg": {"C160–H166–Al154": 90, "O162–Al154–H166": 77}, "imaginary_wavenumber_per_cm": 278, "stiff_vibrations_per_cm": [1456, 1587], "bonded_neighbours_Å": {"Al154": "H166 1.71, O121 1.81, O128 1.97, O114 2.18, O162 2.30, C155 2.00", "C160": "O162 1.25, C161 1.50, C159 1.51", "O162": "C160 1.25, Al154 2.30", "H166": "Al154 1.71"}, "bader_charges_e": {"Al154": 2.5, "C160": 0.97, "O162": -1.31, "H166": -0.67}, "gap_eV": {"r²SCAN+rVV10": 3.52, "HSE06-D3(BJ)": 4.4}, "dipole_e_Å": 0.6}, {"state": "the path's end", "is": "a minimum", "energy_eV": 1.88, "lengths_Å": {"Al154–H166": 1.65, "C160–H166": 2.99, "Al154–O162": 3.37}, "stiff_vibrations_per_cm": [1623, 1717], "bonded_neighbours_Å": {"Al154": "H166 1.65, O121 1.76, O128 1.90, C155 1.97", "C160": "O162 1.22, C161 1.50, C159 1.50", "O162": "C160 1.22", "H166": "Al154 1.65"}, "bader_charges_e": {"Al154": 2.46, "C160": 1.04, "O162": -1.22, "H166": -0.77}, "gap_eV": {"r²SCAN+rVV10": 3.85, "HSE06-D3(BJ)": 4.91}, "dipole_e_Å": 0.73, "other_bonds_since_the_reactants": "O114–Al154 parted"}, {"state": "the surface after the step", "is": "a minimum", "lengths_Å": {"Al154–H166": 1.64}, "stiff_vibrations_per_cm": [1664], "bonded_neighbours_Å": {"Al154": "H166 1.64, O121 1.76, O128 1.91, C155 1.97", "H166": "Al154 1.64"}, "bader_charges_e": {"Al154": 2.46, "H166": -0.77}, "gap_eV": {"r²SCAN+rVV10": 4.67, "HSE06-D3(BJ)": 5.21}, "band_edges_from_the_vacuum_eV": {"r²SCAN+rVV10": {"highest_filled": -5.69, "lowest_empty": -1.02}, "HSE06-D3(BJ)": {"highest_filled": -6.26, "lowest_empty": -1.04}}, "dipole_e_Å": 0.3, "other_bonds_since_the_reactants": "O114–Al154 parted"}, {"state": "the leaving gas", "is": "a molecule of C₃H₆O", "stiff_vibrations_per_cm": [1763], "bonded_neighbours_Å": {"C160": "O162 1.21, C161 1.51, C159 1.51", "O162": "C160 1.21"}, "bader_charges_e": {"C160": 1.07, "O162": -1.19}, "homo_lumo_gap_eV": {"r²SCAN+rVV10": 4.62, "HSE06-D3(BJ)": 6.01}}]}, "structures": {"about": "Positions in Å of the reacting groups and the atoms that hold them, with the vacuum along +z. The slab is periodic in its plane, so two bonded atoms may be printed a cell apart. The minima and saddles are r²SCAN+rVV10's.", "the path's start": "O114 1.56 6.74 12.74; O121 0.66 4.36 12.61; O128 3.12 4.73 12.58; Al154 1.36 5.29 13.95; C155 2.46 4.65 15.46; C159 -1.40 4.49 15.95; C160 -0.62 5.81 16.00; C161 -1.53 6.96 16.39; O162 -0.04 6.09 14.75; H163 -1.84 4.25 16.91; H164 -0.74 3.67 15.66; H165 -2.20 4.57 15.20; H166 0.16 5.71 16.76; H167 -0.98 7.90 16.39; H168 -2.35 7.05 15.66; H169 -1.98 6.82 17.38", "the saddle": "O114 1.55 6.64 12.61; O121 0.70 4.32 12.59; O128 3.15 4.66 12.67; Al154 1.70 4.93 13.97; C155 2.68 6.14 15.23; C159 -0.70 2.81 15.67; C160 -0.05 4.15 15.84; C161 0.53 4.42 17.20; O162 -0.31 5.10 15.07; H163 -0.31 2.08 16.37; H164 -0.57 2.42 14.66; H165 -1.77 2.94 15.87; H166 1.69 3.53 14.95; H167 0.93 5.43 17.26; H168 -0.30 4.32 17.92; H169 1.29 3.69 17.47", "the path's end": "O114 1.57 6.64 12.56; O121 0.67 4.29 12.61; O128 3.16 4.63 12.75; Al154 1.72 4.54 13.99; C155 1.66 5.94 15.38; C159 -0.71 1.49 15.86; C160 -0.74 2.98 16.07; C161 -0.12 3.52 17.31; O162 -1.29 3.71 15.26; H163 0.14 1.04 16.37; H164 -0.69 1.27 14.79; H165 -1.62 1.07 16.30; H166 1.95 3.11 14.77; H167 -0.32 4.58 17.43; H168 -0.46 2.95 18.18; H169 0.96 3.37 17.23"}, "run_times": ["search for the lowest product with the learned potential PET-MAD and D3(BJ), 2 runs (169 to 174 atoms): 527 to 775 s each on 16 vCPUs (AMD EPYC, Intel Xeon).", "first guesses at the step's saddles with the learned potential PET-MAD and D3(BJ), 2 runs (169 to 174 atoms): 635 to 763 s each on 16 vCPUs (AMD EPYC).", "relaxations with a learned potential, and not DFT, 2 runs (159 to 169 atoms): 16 to 53 s each on one shared H100.", "checks of the proposed structures with the learned potential PET-MAD and D3(BJ), 3 runs (169 to 174 atoms): 67 to 313 s each on 8 vCPUs (AMD EPYC, Intel Xeon).", "r²SCAN+rVV10 relaxation in our DFT code, with the learned potential PET-MAD choosing the steps, 10 runs (154 to 169 atoms): 34 to 119 s each on 16 vCPUs (AMD EPYC, Intel Xeon).", "r²SCAN+rVV10 single point in our DFT code, with a search for lower electronic states, 13 runs (154 to 169 atoms): 43 to 175 s each on 16 vCPUs (AMD EPYC, Intel Xeon).", "r²SCAN+rVV10 relaxation of a molecule in our DFT code, with the learned potential PET-MAD choosing the steps, 2 runs (10 to 20 atoms): 46 to 59 s each on 8 vCPUs (AMD EPYC, Intel Xeon).", "r²SCAN+rVV10 single point of a molecule in our DFT code, with a search for lower electronic states, 2 runs (10 to 20 atoms): 35 to 39 s each on 8 vCPUs (AMD EPYC, Intel Xeon).", "search for the step's paths with the learned potential PET-MAD and D3(BJ) (169 atoms): 4,994 s on 16 vCPUs (Intel Xeon).", "searches for saddles and their ends with a learned potential, and not DFT, 3 runs (169 atoms): 19 to 329 s each on one shared H100.", "turning groups about their bonds, with no energies: 2 s on 4 vCPUs (Intel Xeon).", "r²SCAN+rVV10 search for saddles and their ends in our DFT code, with the learned potential PET-MAD choosing the steps (169 atoms): 4,008 s on 16 vCPUs (Intel Xeon).", "rev-vdW-DF2 single point of a molecule in our DFT code, with a search for lower electronic states (10 atoms): 33 s on 8 vCPUs (Intel Xeon).", "RPBE single point of a molecule in our DFT code, with a search for lower electronic states (10 atoms): 21 s on 8 vCPUs (Intel Xeon).", "HSE06-D3(BJ) single point of a molecule in our DFT code, with a search for lower electronic states (10 atoms): 47 s on 8 vCPUs (Intel Xeon).", "ωB97M-V single point of a molecule in our DFT code, with a search for lower electronic states (10 atoms): 139 s on 8 vCPUs (Intel Xeon).", "rev-vdW-DF2 single point in our DFT code, with a search for lower electronic states (169 atoms): 49 s on 16 vCPUs (AMD EPYC).", "RPBE single point in our DFT code, with a search for lower electronic states (169 atoms): 32 s on 16 vCPUs (AMD EPYC).", "HSE06-D3(BJ) single point in our DFT code, with a search for lower electronic states (169 atoms): 17 s on one H200.", "ωB97M-V single point in our DFT code, with a search for lower electronic states (169 atoms): 23 s on one H200.", "rev-vdW-DF2 single points on 3 structures in our DFT code, with a search for lower electronic states (169 atoms): 272 s on 16 vCPUs (Intel Xeon).", "RPBE single points on 3 structures in our DFT code, with a search for lower electronic states (169 atoms): 89 s on 16 vCPUs (AMD EPYC).", "HSE06-D3(BJ) single points on 3 structures in our DFT code, with a search for lower electronic states (169 atoms): 43 s on one H100.", "ωB97M-V single points on 3 structures in our DFT code, with a search for lower electronic states (169 atoms): 72 s on one H100.", "r²SCAN+rVV10 force constants by finite differences in our DFT code, 4 runs (159 to 169 atoms): 257 to 964 s each on 16 vCPUs (AMD EPYC, Intel Xeon).", "r²SCAN+rVV10 force constants by finite differences in our DFT code (10 atoms): 254 s on 8 vCPUs (Intel Xeon)."]}